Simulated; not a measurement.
{"title": "SiH₃CH₃(g) → SiH₂CH₃* + H*, at the two atoms of one dimer (bare Si and bare Si) on Si(001)-2×1, with one Sb atom just under the site", "sort": "dissociative adsorption", "process": "epitaxy on Si from the vapour, or its doping, pretreatment or contamination", "equation": "SiH₃CH₃(g) → SiH₂CH₃* + H*", "surface": "Si(001)-2×1, with one Sb atom just under the site: rows of dimers, eight to a cell. It is clean. The site is the two atoms of one dimer (Si and Si), which are bare. In the equation, * marks a group on the surface.", "molecules": ["methylsilane"], "series": [{"series": "dissociative adsorption, as a guest atom changes (reaction: SiH₃CH₃(g) → SiH₂CH₃* + H*; crystal: Si; face: (001)-2×1; cover of the other sites: none; at the two atoms of one dimer (bare Si and bare Si))", "what_changes": "a guest atom", "here": "with one Sb atom just under the site"}, {"series": "dissociative adsorption, as the reaction changes (crystal: Si; face: (001)-2×1; cover of the other sites: none; a guest atom: with one Sb atom just under the site; at the two atoms of one dimer (bare Si and bare Si))", "what_changes": "the reaction", "here": "SiH₃CH₃(g) → SiH₂CH₃* + H*"}], "method": {"slab": "The slab has 7 atomic layers, and was built at the bulk's r²SCAN+rVV10 lattice constants. Its lowest two layers are held, as is the underside's ending of H. The top's reconstruction and cover were chosen, and weren't tested against others. For this record DFT relaxed all but the 64 held atoms of the slab's 144 (Si₁₁₁SbH₃₂), in a periodic cell of 15.37 by 15.37 Å at 90° (2.36 nm²) that is 27.5 Å high.", "dft": "Plane-wave PAW DFT in our DFT code, with a cutoff of 510 eV (around which the plane waves fade out), the single k-point (0.25, 0.25), Gaussian smearing of 0.02 eV and a dipole correction. Each gas is one molecule in a box, at the same cutoff. Structures were converged on r²SCAN+rVV10's own forces, to 0.03 eV/Å unless a doubt says otherwise, by our optimiser, in which a learned potential only chooses the next point. Each energy is then a single point with a search for lower electronic states, magnetic ones included. The values in HSE06-D3(BJ), rev-vdW-DF2 and RPBE are such single points on r²SCAN+rVV10's structures, and not those methods' own minima or saddles. RPBE has no dispersion term, so can put a state that dispersion binds, as it does a large adsorbed molecule, far too high.", "search": "Paths were searched with the potential PET-MAD (PET-MAD-S 1.6, learned from r²SCAN without spin), with D3(BJ) added. From 2 choices of reacting atoms it relaxed 224 poses with the bonds half made, tried to climb from 37 of them to saddles, and drove the bonds from 20 other starts, and found 11 paths, repeats included. Some of those tries were on this slab with its other bare atoms of group IV capped by H, since the potential can let them catch the fragments. A saddle from there was only a first guess on the bare slab. 2 of the lowest paths were then tried in DFT. The record gives one that runs downhill from the gas if there is one, and otherwise the lowest, preferring those without side reactions. Each saddle has a negative curvature in DFT, and was followed down on both sides. A lower path, or another reaction altogether, may exist. Any barrier between the gas and the path's start wasn't searched for in DFT. For the product, DFT also began from a like step's form, with this step's elements put in and relaxed on a learned potential.", "zero_point_terms": "They are harmonic, from the vibrations of 14 atoms at and around the reacting bonds, with all the others held. Each is for r²SCAN+rVV10's own states, and needn't suit a method whose value is between others."}, "known_errors": ["This sort of step missed our check against measurements. Against 3 measured activation energies of hydrides' and HCl's sticking on Si(001) and Ge(001), with zero-point terms added and the lowest of our mechanisms for each, r²SCAN+rVV10 was off by 0.33 eV on average (98% of their mean size), and too low in each. On the same structures the error was 0.26 eV (77%) in HSE06-D3(BJ), 0.21 eV (62%) in rev-vdW-DF2, 0.19 eV (57%) in RPBE. An apparent activation energy of sticking is only a rough measure of the saddle's energy from the gas.", "In 94 random steps of this kind, a second search with two to four times the tries found a path more than 0.1 eV lower, or one with no barrier, in 6, where barriers averaged 1.0 eV. Six slower ones hadn't ended, and neither search can find a mechanism that wasn't among its routes.", "On our structures, mostly of non-metals, VASP's single points repeated 133 of r²SCAN+rVV10's barriers to 0.008 eV on average (1% of their mean size), and 159 reaction energies to 0.012 eV (1%). A finer k-mesh moved such values by under 0.01 eV on average (under 1%), and by 0.17 eV at most.", "Energies are electronic ones, extrapolated to no smearing, with no zero-point, thermal or entropy terms and no spin–orbit coupling. They hold for this slab and coverage, and the slab's size wasn't varied for this case."], "doubts": ["Some of these results are doubtful; see the notes after them."], "reacting_bonds": {"site_and_mechanism": "SiH₂CH₃ goes to a surface Si atom and H to the other", "bonds_to_form": ["Si145–Si11", "H150–Si12"], "bonds_to_break": ["Si145–H150"]}, "outcome": "One saddle was found on the path.", "values": [{"quantity": "barrier", "definition": "The energy of the saddle less that of the path's start.", "eV": {"r²SCAN+rVV10": 0.34, "HSE06-D3(BJ)": 0.38, "rev-vdW-DF2": 0.41, "RPBE": 0.4}, "agreement": "The slab's 3 methods with dispersion span 0.07 eV, or 21% of r²SCAN+rVV10's value.", "zero_point_term_to_add_eV": {"r²SCAN+rVV10": -0.02}}, {"quantity": "saddle's energy from the gas", "definition": "The energy of the saddle less that of the reactants apart. It's negative where the saddle lies below the gas's level.", "eV": {"r²SCAN+rVV10": -0.25, "HSE06-D3(BJ)": -0.36, "rev-vdW-DF2": -0.06, "RPBE": 0.37}, "agreement": "The slab's 3 methods with dispersion agree on the sign, and span 0.30 eV, or 120% of r²SCAN+rVV10's value. RPBE, without dispersion, has the opposite sign to r²SCAN+rVV10.", "zero_point_term_to_add_eV": {"r²SCAN+rVV10": 0.01}}, {"quantity": "reverse barrier", "definition": "The energy of the saddle less that of the path's end.", "eV": {"r²SCAN+rVV10": 1.94, "HSE06-D3(BJ)": 1.94, "rev-vdW-DF2": 1.84, "RPBE": 1.87}, "agreement": "The slab's 3 methods with dispersion span 0.10 eV, or 5% of r²SCAN+rVV10's value.", "zero_point_term_to_add_eV": {"r²SCAN+rVV10": -0.04}}, {"quantity": "adsorption energy", "definition": "The energy of the path's start less that of the reactants apart. It's negative where the gas binds, before it reacts. Only places near the reacting sites were searched.", "eV": {"r²SCAN+rVV10": -0.59, "HSE06-D3(BJ)": -0.74, "rev-vdW-DF2": -0.46, "RPBE": -0.03}, "agreement": "The slab's 3 methods with dispersion agree on the sign, and span 0.28 eV, or 47% of r²SCAN+rVV10's value.", "zero_point_term_to_add_eV": {"r²SCAN+rVV10": 0.03}}, {"quantity": "reaction energy", "definition": "The energy of the path's end less that of the reactants apart. It's negative where the step releases energy. The product is the minimum in which this path ends, and may not be the lowest.", "eV": {"r²SCAN+rVV10": -2.19, "HSE06-D3(BJ)": -2.3, "rev-vdW-DF2": -1.9, "RPBE": -1.5}, "agreement": "The slab's 3 methods with dispersion agree on the sign, and span 0.40 eV, or 18% of r²SCAN+rVV10's value. RPBE, without dispersion, has the same sign as r²SCAN+rVV10.", "zero_point_term_to_add_eV": {"r²SCAN+rVV10": 0.05}}, {"quantity": "reaction energy to the lowest product found", "definition": "The same equation's energy, to the lowest product found, which DFT relaxed from a form that this or a like step had reached. This case's series take this value. Its route or site, before it relaxed: SiH₂CH₃ goes to a surface Si atom and H to the other. In it Si11 is bonded to H150, Si27, Si12 and Sb23; Si12 is bonded to Si145, Si28, Si24 and Si11; Si145 is bonded to H151, H152, C146 and Si12; H150 is bonded to Si11.", "eV": {"r²SCAN+rVV10": -2.41, "HSE06-D3(BJ)": -2.53, "rev-vdW-DF2": -2.12, "RPBE": -1.68}, "agreement": "The slab's 3 methods with dispersion agree on the sign, and span 0.41 eV, or 17% of r²SCAN+rVV10's value. RPBE, without dispersion, has the same sign as r²SCAN+rVV10."}], "rate_constants": {"about": "log₁₀ of rates in s⁻¹ over one saddle at one site, by harmonic transition-state theory. Each takes its method's energies, and r²SCAN+rVV10's quantum vibrations of the atoms that the zero-point terms cover, with those under 50 cm⁻¹ raised to that. The spread is that of the methods with dispersion. It isn't the whole error, since tunnelling, other paths, anharmonic motion and the other atoms' entropy are left out. None is given where a barrier is too low for the theory, or from a molecule that the method binds by under 3kT. They haven't been checked against measurements, and aren't rates of growth or etching.", "tables": [{"of": "From the gas over the saddle. It's for a free site and an ideal gas at 1 Torr, and holds while adsorbed molecules mostly desorb again. None is given where they would mostly fill the site.", "rates": [{"celsius": 400, "log10_per_second": {"r²SCAN+rVV10": 3.1, "HSE06-D3(BJ)": 3.9, "rev-vdW-DF2": 1.6, "RPBE": -1.6}, "spread_in_decades": 2.3}, {"celsius": 600, "log10_per_second": {"r²SCAN+rVV10": 2.8, "HSE06-D3(BJ)": 3.4, "rev-vdW-DF2": 1.7, "RPBE": -0.8}, "spread_in_decades": 1.7}, {"celsius": 800, "log10_per_second": {"r²SCAN+rVV10": 2.7, "HSE06-D3(BJ)": 3.2, "rev-vdW-DF2": 1.8, "RPBE": -0.3}, "spread_in_decades": 1.4}, {"celsius": 1000, "log10_per_second": {"r²SCAN+rVV10": 2.6, "HSE06-D3(BJ)": 3.0, "rev-vdW-DF2": 1.8, "RPBE": 0.1}, "spread_in_decades": 1.2}]}, {"of": "From the path's start over the saddle. The molecule can desorb instead, so this doesn't rank gases by how readily they react.", "rates": [{"celsius": 400, "log10_per_second": {"r²SCAN+rVV10": 9.8, "HSE06-D3(BJ)": 9.5, "rev-vdW-DF2": 9.3, "RPBE": null}, "spread_in_decades": 0.5}, {"celsius": 600, "log10_per_second": {"r²SCAN+rVV10": 10.3, "HSE06-D3(BJ)": 10.1, "rev-vdW-DF2": 9.9, "RPBE": null}, "spread_in_decades": 0.4}, {"celsius": 800, "log10_per_second": {"r²SCAN+rVV10": 10.7, "HSE06-D3(BJ)": 10.5, "rev-vdW-DF2": 10.4, "RPBE": null}, "spread_in_decades": 0.3}, {"celsius": 1000, "log10_per_second": {"r²SCAN+rVV10": 10.9, "HSE06-D3(BJ)": 10.8, "rev-vdW-DF2": 10.6, "RPBE": null}, "spread_in_decades": 0.3}]}, {"of": "Backwards from the path's end over the saddle.", "rates": [{"celsius": 400, "log10_per_second": {"r²SCAN+rVV10": -1.5, "HSE06-D3(BJ)": -1.5, "rev-vdW-DF2": -0.7, "RPBE": -0.9}, "spread_in_decades": 0.8}, {"celsius": 600, "log10_per_second": {"r²SCAN+rVV10": 1.8, "HSE06-D3(BJ)": 1.8, "rev-vdW-DF2": 2.4, "RPBE": 2.2}, "spread_in_decades": 0.6}, {"celsius": 800, "log10_per_second": {"r²SCAN+rVV10": 3.9, "HSE06-D3(BJ)": 3.9, "rev-vdW-DF2": 4.4, "RPBE": 4.2}, "spread_in_decades": 0.5}, {"celsius": 1000, "log10_per_second": {"r²SCAN+rVV10": 5.3, "HSE06-D3(BJ)": 5.3, "rev-vdW-DF2": 5.7, "RPBE": 5.6}, "spread_in_decades": 0.4}]}]}, "notes": ["HSE06-D3(BJ)'s values are less sure, since the program warned of the surface before the step, the path's start, the saddle and the path's end (dispersion reference change, gap may close)."], "states": {"about": "All of these are r²SCAN+rVV10's, unless a key names another method. An atom's number is its place in the cell, and a bonded neighbour is any atom within about 1.3 times the sum of the covalent radii, which at a saddle can be a mere contact. Energies count from the surface before the step, with any arriving gas far away. An imaginary wavenumber is from DFT's curvature along a direction that the optimiser's model gave, so its size is a lower limit. Stiff vibrations are the harmonic ones above 1300 cm⁻¹, of the atoms around the reacting bonds alone. Bader's charges are left out where their basins were doubtful, and on a slab with covalent bonds between like atoms, where their signs can mislead. Löwdin's are on another scale, and are too positive by the electrons that their orbitals miss, as their mean shows. Atoms' moments are Hirshfeld's. A slab's gap and edges are those of the whole thin slab at its k-points, surface states and underside included, so they aren't the material's own. Those points omit Γ, so they can overstate even the slab's gap, and serve only to compare states. Where a molecule has no bound empty level, its LUMO is a state of its box. The dipole is the whole cell's, and is positive where its positive end is on top.", "in_order": [{"state": "the surface before the step", "is": "a minimum", "bonded_neighbours_Å": {"Si11": "Si12 2.37, Si27 2.41, Sb23 2.64", "Si12": "Si28 2.31, Si24 2.33, Si11 2.37"}, "loewdin_charges_e": {"Si11": -0.12, "Si12": 0.15, "mean of all atoms": 0.04}, "moments_muB": {"cell": 1.0, "Si12": 0.24, "Si7": 0.13}, "gap_eV": {"r²SCAN+rVV10": 0.2, "HSE06-D3(BJ)": 0.33}, "band_edges_from_the_vacuum_eV": {"r²SCAN+rVV10": {"highest_filled": -4.92, "lowest_empty": -4.73}, "HSE06-D3(BJ)": {"highest_filled": -4.87, "lowest_empty": -4.54}}, "dipole_e_Å": -0.36}, {"state": "the arriving gas", "is": "a molecule of SiCH₆", "lengths_Å": {"Si145–H150": 1.48}, "stiff_vibrations_per_cm": [1457, 1458, 2216, 2217, 2221, 3039, 3117, 3118], "bonded_neighbours_Å": {"Si145": "H152 1.48, H151 1.48, H150 1.48, C146 1.87", "H150": "Si145 1.48"}, "loewdin_charges_e": {"Si145": 0.74, "H150": -0.1, "mean of all atoms": 0.04}, "homo_lumo_gap_eV": {"r²SCAN+rVV10": 8.06, "HSE06-D3(BJ)": 8.33}}, {"state": "the path's start", "is": "a minimum", "energy_eV": -0.59, "lengths_Å": {"Si145–Si11": 3.75, "H150–Si12": 1.74, "Si145–H150": 1.57}, "stiff_vibrations_per_cm": [1435, 1448, 1858, 2235, 2268, 3025, 3107, 3122], "bonded_neighbours_Å": {"Si11": "Si27 2.40, Si12 2.42, Sb23 2.63", "Si12": "H150 1.74, Si28 2.34, Si24 2.36, Si11 2.42", "Si145": "H151 1.48, H152 1.48, H150 1.57, C146 1.85", "H150": "Si145 1.57, Si12 1.74"}, "loewdin_charges_e": {"Si11": -0.2, "Si12": 0.23, "Si145": 0.86, "H150": -0.1, "mean of all atoms": 0.04}, "moments_muB": {"cell": 1.0, "Si7": 0.57}, "gap_eV": {"r²SCAN+rVV10": 0.4, "HSE06-D3(BJ)": 0.73}, "dipole_e_Å": 0.15}, {"state": "the saddle", "is": "a saddle", "energy_eV": -0.25, "lengths_Å": {"Si145–Si11": 2.75, "H150–Si12": 1.58, "Si145–H150": 1.79}, "angles_deg": {"H150–Si145–Si11": 79, "Si145–H150–Si12": 118}, "imaginary_wavenumber_per_cm": 175, "stiff_vibrations_per_cm": [1432, 1446, 1776, 2136, 2208, 3017, 3090, 3132], "bonded_neighbours_Å": {"Si11": "Si27 2.37, Si12 2.40, Si145 2.75, Sb23 2.60", "Si12": "H150 1.58, Si28 2.35, Si24 2.37, Si11 2.40, Si145 2.90", "Si145": "H151 1.48, H152 1.50, H150 1.79, C146 1.86, Si11 2.75, Si12 2.90", "H150": "Si12 1.58, Si145 1.79"}, "loewdin_charges_e": {"Si11": -0.19, "Si12": 0.2, "Si145": 0.81, "H150": -0.05, "mean of all atoms": 0.04}, "moments_muB": {"cell": 1.0, "Si7": 0.56}, "gap_eV": {"r²SCAN+rVV10": 0.41, "HSE06-D3(BJ)": 0.75}, "dipole_e_Å": -0.04}, {"state": "the path's end", "is": "a minimum", "energy_eV": -2.19, "lengths_Å": {"Si145–Si11": 2.34, "H150–Si12": 1.49, "Si145–H150": 4.02}, "stiff_vibrations_per_cm": [1449, 1451, 2151, 2175, 2196, 3027, 3104, 3114], "bonded_neighbours_Å": {"Si11": "Si145 2.34, Si27 2.35, Si12 2.41, Sb23 2.59", "Si12": "H150 1.49, Si28 2.36, Si24 2.37, Si11 2.41", "Si145": "H152 1.49, H151 1.49, C146 1.87, Si11 2.34", "H150": "Si12 1.49"}, "loewdin_charges_e": {"Si11": 0.01, "Si12": 0.15, "Si145": 0.62, "H150": -0.04, "mean of all atoms": 0.04}, "moments_muB": {"cell": 1.0, "Si7": 0.55}, "gap_eV": {"r²SCAN+rVV10": 0.43, "HSE06-D3(BJ)": 0.78}, "dipole_e_Å": -0.14}]}, "structures": {"about": "Positions in Å of the reacting groups and the atoms that hold them, with the vacuum along +z. The slab is periodic in its plane, so two bonded atoms may be printed a cell apart. The minima and saddles are r²SCAN+rVV10's.", "the path's start": "Si11 8.37 7.86 15.45; Si12 10.67 7.71 14.71; Sb23 7.77 5.81 13.92; Si24 11.41 5.66 13.80; Si27 7.83 9.52 13.81; Si28 11.43 9.72 13.79; Si145 11.35 7.82 17.71; C146 10.47 6.36 18.42; H147 10.39 6.49 19.50; H148 9.46 6.28 18.01; H149 11.01 5.44 18.21; H150 11.59 7.58 16.18; H151 10.64 9.11 17.80; H152 12.76 7.95 18.15", "the saddle": "Si11 8.42 7.85 15.30; Si12 10.75 7.71 14.77; Sb23 7.77 5.76 13.90; Si24 11.42 5.64 13.82; Si27 7.82 9.57 13.78; Si28 11.43 9.73 13.78; Si145 10.00 7.90 17.56; C146 9.20 6.36 18.23; H147 9.49 6.24 19.28; H148 8.12 6.40 18.13; H149 9.56 5.48 17.69; H150 11.23 7.72 16.27; H151 9.39 9.23 17.75; H152 11.32 8.00 18.26", "the path's end": "Si11 8.52 7.86 15.14; Si12 10.92 7.70 14.98; Sb23 7.76 5.73 13.88; Si24 11.42 5.69 13.84; Si27 7.81 9.61 13.74; Si28 11.43 9.68 13.80; Si145 7.52 7.83 17.25; C146 8.03 6.33 18.23; H147 7.57 6.34 19.22; H148 7.73 5.41 17.73; H149 9.11 6.30 18.36; H150 11.44 7.71 16.38; H151 6.04 7.85 17.02; H152 7.89 9.09 17.94"}, "notes_on_the_results": {"doubts": ["The program warned of the lowest product in HSE06-D3(BJ) (dispersion reference change)."]}, "run_times": ["relaxations with the learned potential PET-MAD and D3(BJ) (144 atoms): 49 s on 8 vCPUs (Intel Xeon).", "r²SCAN+rVV10 relaxation in our DFT code, with the learned potential PET-MAD choosing the steps, 6 runs (144 to 152 atoms): 279 to 832 s each on 16 vCPUs (AMD EPYC, AMD EPYC 9755, Intel Xeon).", "r²SCAN+rVV10 single point in our DFT code, with a search for lower electronic states, 9 runs (144 to 152 atoms): 194 to 646 s each on 16 vCPUs (AMD EPYC, AMD EPYC 9755).", "search for the step's paths with the learned potential PET-MAD and D3(BJ), 2 runs (152 to 166 atoms): 5,153 to 5,299 s each on 16 vCPUs (AMD EPYC).", "r²SCAN+rVV10 relaxation of a molecule in our DFT code, with the learned potential PET-MAD choosing the steps (8 atoms): 19 s on 8 vCPUs (AMD EPYC).", "r²SCAN+rVV10 single point of a molecule in our DFT code, with a search for lower electronic states (8 atoms): 18 s on 8 vCPUs (AMD EPYC).", "r²SCAN+rVV10 search for saddles and their ends in our DFT code, with the learned potential PET-MAD choosing the steps (152 atoms): 4,139 s on 16 vCPUs (Intel Xeon).", "rev-vdW-DF2 single point in our DFT code, with a search for lower electronic states, 2 runs (144 to 152 atoms): 170 to 281 s each on 16 vCPUs (AMD EPYC, AMD EPYC 9755).", "RPBE single point in our DFT code, with a search for lower electronic states, 2 runs (144 to 152 atoms): 189 to 190 s each on 16 vCPUs (AMD EPYC 9755, Intel Xeon).", "HSE06-D3(BJ) single point in our DFT code, with a search for lower electronic states (152 atoms): 35 s on one H100.", "rev-vdW-DF2 single point of a molecule in our DFT code, with a search for lower electronic states (8 atoms): 14 s on 8 vCPUs (AMD EPYC).", "RPBE single point of a molecule in our DFT code, with a search for lower electronic states (8 atoms): 9 s on 8 vCPUs (AMD EPYC).", "HSE06-D3(BJ) single point of a molecule in our DFT code, with a search for lower electronic states (8 atoms): 14 s on 8 vCPUs (AMD EPYC).", "HSE06-D3(BJ) single point in our DFT code, with a search for lower electronic states (144 atoms): 27 s on one H200.", "rev-vdW-DF2 single points on 3 structures in our DFT code, with a search for lower electronic states (152 atoms): 516 s on 16 vCPUs (AMD EPYC).", "RPBE single points on 3 structures in our DFT code, with a search for lower electronic states (152 atoms): 450 s on 16 vCPUs (AMD EPYC).", "HSE06-D3(BJ) single points on 3 structures in our DFT code, with a search for lower electronic states (152 atoms): 102 s on one H200.", "r²SCAN+rVV10 force constants by finite differences in our DFT code, 4 runs (144 to 152 atoms): 1,352 to 3,618 s each on 16 vCPUs (AMD EPYC).", "r²SCAN+rVV10 force constants by finite differences in our DFT code (8 atoms): 98 s on 8 vCPUs (AMD EPYC)."]}